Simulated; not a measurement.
{"formula": "Gd2Si2O7", "space_group": "Pnma", "property": "effective masses", "method": {"name": "r²SCAN without spin–orbit coupling or phonons, as the bare bands' conductivity masses, averaged over each edge's carriers at 300 K", "program": "The DFT code and BoltzTraP2 26.3.1"}, "notes": ["A carrier's mass is the harmonic mean over directions.", "The distance to the next band is the least at one k-point, among the states within 0.1 eV of the edge.", "Spin–orbit coupling on its heavy atoms can change the masses markedly.", "The moments are held in their order, which a real crystal may have lost at 300 K. Another order, even of nearly the same energy, can halve or double a heavy mass.", "Values are capped at 50 mₑ. A heavier mass is only rough, and the interpolation's noise can make it far too light.", "Coordinates of k are in the reciprocal axes of the conventional cell.", "The remaining notes are on the crystal's structure and ground state.", "The gap in r²SCAN is typically 20 to 30% too narrow, by our tests.", "r²SCAN can choose the wrong magnetic order, or give one to a crystal that really has none."], "caution": "Some of these results are doubtful; see the notes after them.", "structure": {"cell": {"a": 13.864, "b": 8.291, "c": 5.066}, "sites": [["Gd", "8d", 0.1255, 0.0082, 0.1617], ["Si", "4c", 0.18, 0.25, 0.6233], ["Si", "4c", 0.461, 0.25, 0.1236], ["O", "4c", 0.0796, 0.25, 0.442], ["O", "4c", 0.1546, 0.25, 0.9328], ["O", "4c", 0.4011, 0.25, 0.8503], ["O", "8d", 0.0471, 0.584, 0.7891], ["O", "8d", 0.2317, 0.0883, 0.5162]], "relaxed_in": "r²SCAN", "starting_structure": "a measured one from the Crystallography Open Database"}, "values": {"electron_mass_mₑ": "over 50", "electron_masses_by_direction_mₑ": {"along c": "over 50", "along b": "over 50", "along a": "over 50"}, "electron_density_of_states_mass_mₑ": "over 50", "conduction_bottom_at": "zone-boundary point k = (0, 0, 0.5)", "distance_to_the_next_conduction_band_of_its_spin_eV": 0.0, "hole_mass_mₑ": 4.3, "hole_masses_by_direction_mₑ": {"along b": 2.2, "along c": 4.2, "along a": "over 50"}, "hole_density_of_states_mass_mₑ": 5.7, "effective_density_of_valence_states_at_300_K_per_cm3": 3.5e+20, "valence_top_at": "Γ", "distance_to_the_next_valence_band_of_its_spin_eV": 0.0}, "ground_state": {"method": "r²SCAN", "program": "dft", "energy_above_hull_meV_per_atom": 0, "magnetic_order": "antiferromagnetic", "kind_of_order_is_decided_in_this_method": false}, "notes_on_the_results": {"notes": ["The conduction band comes within 0.02 eV of its bottom at Γ too.", "Electrons, whose edge lies at the zone-boundary point k = (0, 0, 0.5): 840 mₑ along c, 1400 along b and 2200 along a, with a harmonic mean of 1300. Their band comes within 0.02 eV of that edge at Γ, where the gap counts as direct. Their density-of-states mass, with all bands and valleys, is 62 mₑ. Two bands of one spin meet at the edge.", "Holes, whose edge lies at Γ: 2.23 mₑ along b, 4.18 along c and 65 along a, with a harmonic mean of 4.27. Their density-of-states mass, with all bands and valleys, is 5.75 mₑ. At the edge's own wavevector, the next band of its spin lies 0.02 eV lower. Among the states within 0.1 eV of the edge, that vertical distance falls to zero.", "The conduction bottom is probably gadolinium's empty 4f level, as it chiefly was in 161 of the 162 similar crystals with such heavy electrons whose edges we analysed. The electrons' masses then depend strongly on where that level falls, and in one repeat a second code's was nearly three times as heavy.", "The remaining notes are on the crystal's structure and ground state.", "The crystal's relaxation began in space group Pna2_1 with 44 atoms in the primitive cell, and ended within 0.03 Å of the higher symmetry of space group Pnma.", "The magnetic order is undecided, since the lowest states are too close to rank with confidence."], "on_the_method": {"known_error": "We have no test on magnets or on bands as narrow as its electrons' and holes', whose masses depend strongly on the functional, and whose real carriers often hop as small polarons."}}, "run_times": {"this_property": ["r²SCAN single point with band energies, 9 runs (44 atoms, 72 k-points, spin-polarised): from 2.3 min (bands at 30 k-points) to 19 min (bands at 160 k-points) on 16 vCPUs, summing to 72 min.", "BoltzTraP2, band interpolation and Boltzmann transport (44 atoms, 72 bands, 209 irreducible k-points): 11 s on 4 vCPUs (AMD EPYC).", "Together these used 19 vCPU-hours."]}}